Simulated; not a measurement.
{"formula": "Sr6IrPd", "space_group": "C2/m", "property": "Bader charges", "method": {"name": "r²SCAN+rVV10, with Bader's analysis of the density", "program": "our DFT code", "known_error": "In our tests on over 100 crystals, our DFT code's and VASP's mean charges of an element differed by 0.01 e in the median, and by about 0.3 e at most, in perchlorates, where our DFT code's match a calculation with all the electrons."}, "notes": ["Sites are numbered by element in the order of the structure's list, and are given only where an element's atoms differ by 0.05 e or more.", "A Bader charge is not an oxidation state: in a salt it's usually smaller, and in an alloy it also counts how the atoms share the space.", "Our own script averages the atoms' charges, and gives any maximum of the density on a bond between two like atoms of a non-metal or metalloid to those atoms.", "Electrons between the atoms, as in an electride, count as an atom's unless the density has a maximum there.", "The values leave out spin–orbit coupling."], "values": {"mean_charges_e": {"Sr": 0.87, "Ir": -2.97, "Pd": -2.28}, "charges_of_unlike_sites_e": {"Sr1": 0.74, "Sr2": 0.94}, "mean_basin_volumes_Å3": {"Sr": 35.8, "Ir": 62.6, "Pd": 56.3}}, "structure": {"cell": {"a": 7.417, "b": 12.713, "c": 7.407, "beta": 107.28}, "sites": [["Sr", "4i", 0.2482, 0, 0.7574], ["Sr", "8j", 0.2398, 0.1574, 0.245], ["Ir", "2a", 0, 0, 0], ["Pd", "2d", 0, 0.5, 0.5]], "relaxed_in": "r²SCAN+rVV10", "starting_structure": "a calculated one from the Alexandria database"}, "ground_state": {"method": "r²SCAN+rVV10", "program": "our DFT code", "energy_above_hull_meV_per_atom": 36, "magnetic_order": "none"}, "run_times": {"this_property": ["Our DFT code, r²SCAN+rVV10 single point with Bader charges (8 atoms, 288 k-points): 18 s on 16 vCPUs (AMD EPYC)."]}}